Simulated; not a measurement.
{"formula": "LaMgGe2", "space_group": "Pnma", "property": "orbital make-up of the electronic states", "method": {"name": "r²SCAN, with Löwdin's projections of the states", "program": "our DFT code", "known_error": "In our tests on 61 crystals, our DFT code and VASP agreed within 0.05 eV on a centre and 1 point on a share nine times in ten, but another choice of orbitals often changes a share by 10 to 60% of itself, and typically moves a centre by 0.1 eV, or by 0.3 for an early metal's d and 0.7 for a metal's p."}, "notes": ["Our DFT code projects the states on free atoms' orbitals, made orthogonal by Löwdin's method, and our own script averages over energy, so counts and shares are approximate.", "A shell's centre is the mean energy of the middle 80% of its filled states, over all its element's atoms, and its marks are the means around their 10% and 90% points. Its count includes its share of the bonds, so a formally empty shell has one too.", "Energies are from the Fermi level, and states are counted down to −12 eV, or −17 for La 5d, Ge 4s and Ge 4p. A shell may have gaps between its marks, so its centre is a mean and needn't be a level. Weight in a distant band can pull a mark far out, and the centre too.", "Densities of states are of both spins, and are converged to about 5%, except beside narrow peaks and in dips. Those at the Fermi level are averaged over about 0.1 eV, so beside a steep edge they take in its tail.", "The rest of the states lies in shells that aren't named, such as most elements' outer s, or in no orbital, as between the atoms. Most metals' empty p shells aren't projected on, so their neighbours' counts and shares take in part of that weight.", "The d shell of La is wide enough to take in part of the neighbours' states, so its weight in the filled states and at the Fermi level can be too high.", "The f shell of La is empty in the free atom, so its count is mixed in from other states, and its weight in the filled states and at the Fermi level depends much on the projection."], "caution": "The crystal's structure or ground state is in some doubt; see the notes after the results.", "values": {"filled_shells": {"La 5d": {"electrons_per_atom": 2.3, "centre_eV": -2.52, "lower_mark_eV": -7.8, "upper_mark_eV": -0.4}, "La 4f": {"electrons_per_atom": 0.2, "centre_eV": -1.7, "lower_mark_eV": -5.3, "upper_mark_eV": -0.2}, "Ge 4s": {"electrons_per_atom": 1.4, "centre_eV": -9.0, "lower_mark_eV": -11.1, "upper_mark_eV": -5.0}, "Ge 4p": {"electrons_per_atom": 3.1, "centre_eV": -3.16, "lower_mark_eV": -6.7, "upper_mark_eV": -1.2}}, "states_at_the_fermi_level_per_eV_per_atom": 0.34, "mean_states_per_eV_per_atom_in_ranges_from_the_fermi_level": {"−1.5 to 0 eV": 0.3, "−0.3 to 0 eV": 0.32, "0 to 0.3 eV": 0.39, "0 to 1.5 eV": 0.61}, "shares_at_the_fermi_level_percent": {"Ge 4p": 35, "La 5d": 33, "La 4f": 9, "Ge 4s": 7, "the rest": 16}, "states_at_the_fermi_level_per_eV_per_atom_of_its_element": {"La 5d": 0.45, "La 4f": 0.12, "Ge 4s": 0.049, "Ge 4p": 0.23}}, "structure": {"cell": {"a": 8.245, "b": 4.014, "c": 11.073}, "sites": [["La", "4c", 0.1222, 0.25, 0.1413], ["Mg", "4c", 0.4933, 0.25, 0.8931], ["Ge", "4c", 0.1739, 0.25, 0.8101], ["Ge", "4c", 0.2423, 0.25, 0.4442]], "relaxed_in": "r²SCAN", "starting_structure": "a calculated one from the Alexandria database"}, "ground_state": {"method": "r²SCAN", "program": "our DFT code", "energy_above_hull_meV_per_atom": 53, "magnetic_order": "none"}, "notes_on_the_results": {"notes": ["Within 1.5 eV of the Fermi level the density of states, per eV and atom and averaged over about 0.1 eV, is highest (0.97) at the upper end of that range. Within 1.5 eV of the Fermi level it is lowest (0.14) at −1.05 eV.", "The remaining notes are on the crystal's structure and ground state.", "Another structure of this formula, one built by analogy with a form of LaMgSi₂, in space group I4_1/amd, lies 44 meV per atom below the crystal."]}, "run_times": {"this_property": ["Our DFT code, r²SCAN single point with density of states (16 atoms, 180 k-points, 768-point k-mesh for the density of states): 91 s on 16 vCPUs (Intel Xeon)."]}}